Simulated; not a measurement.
{"formula": "SrCaAgAu", "space_group": "Amm2", "property": "relaxed structure and formation energy", "method": {"name": "r²SCAN", "program": "dft", "known_error": "On alloys and other crystals with few anions or none in our tests, it missed measured formation enthalpies by 0.05 eV per atom and volumes by 1.5% on average. Its competing phases and elements may have used any of our builds. Put on one zero, their energies agreed within 0.13 meV per atom in nine of ten, but about one magnetic run in fifty ended in another state."}, "notes": ["A learned potential took the relaxation's first steps, and DFT finished it. No distortion of lower symmetry was looked for, except any that an order of spins or orbitals brings, so the crystal may be unstable against one.", "The values with spin–orbit coupling rest on a further run, with no atom moved. All the others leave it out.", "The hull is built from a list of measured and predicted phases of these elements, in the same method. Most of those were relaxed by a learned potential and then loosely by DFT, which in a few left the potential's cell as it was.", "In our tests the cohesive energies of 22 transition metals missed by 0.4 eV per atom on average, and a compound carries its elements' errors in proportion.", "The states at the Fermi level are averaged over about 0.1 eV.", "The formation energy is relative to fcc Sr (ferromagnetic in r²SCAN, unlike the real metal; the moments lower that metal by about 8 meV per Sr atom), fcc Ca, fcc Ag and fcc Au.", "Our list of phases has no other structure of this formula, so none was compared."], "values": {"formation_energy_eV_per_atom": -0.556, "energy_above_hull_meV_per_atom": 23, "cohesive_energy_eV_per_atom": 3.1, "band_gap_eV": 0.0, "states_at_fermi_level_per_eV_per_atom": 0.61, "unenhanced_sommerfeld_coefficient_mJ_per_K2_per_mol_of_atoms": 1.44, "density_g_per_cm3": 6.37, "volume_Å3_per_atom": 28.2, "magnetic_order": "none", "formation_energy_with_spin_orbit_eV_per_atom": -0.558, "band_gap_with_spin_orbit_eV": 0.0, "states_at_fermi_level_with_spin_orbit_per_eV_per_atom": 0.61, "dimensions_of_bonding": 3, "is_polar": true, "nearest_neighbours_Å": {"Ag–Au": 2.87, "Ca–Ag": 3.18, "Sr–Au": 3.21}, "neighbours": {"Sr": "3 Au (1 at 3.21 and 2 at 3.29 Å), 4 Ag at 3.25 Å and 6 Ca (2 at 3.96 and 4 at 4.03 Å)", "Ca": "3 Ag (2 at 3.18 and 1 at 3.36 Å), 4 Au at 3.22 Å and 6 Sr (2 at 3.96 and 4 at 4.03 Å)", "Ag": "2 Au at 2.87 Å (108° apart), 3 Ca (2 at 3.18 and 1 at 3.36 Å) and 4 Sr at 3.25 Å", "Au": "2 Ag at 2.87 Å (108° apart), 3 Sr (1 at 3.21 and 2 at 3.29 Å) and 4 Ca at 3.22 Å"}, "lowest_mixture_of_other_formulas": [{"formula": "Sr2Ca3Au4", "space_group": "P2_1/c", "share_of_atoms": 0.45, "formation_energy_eV_per_atom": -0.801, "structure_is_from": "Alexandria"}, {"formula": "SrAg", "space_group": "Pnma", "share_of_atoms": 0.2, "formation_energy_eV_per_atom": -0.289, "structure_is_from": "the Materials Project"}, {"formula": "Ca2AgAu", "space_group": "Pmc2_1", "share_of_atoms": 0.2, "formation_energy_eV_per_atom": -0.586, "structure_is_from": "OQMD"}, {"formula": "SrAg2", "space_group": "Imma", "share_of_atoms": 0.15, "formation_energy_eV_per_atom": -0.287, "structure_is_from": "the Materials Project"}], "energy_above_that_mixture_meV_per_atom": 23}, "structure": {"cell": {"a": 4.657, "b": 4.228, "c": 11.457}, "sites": [["Sr", "2a", 0, 0, 0], ["Ca", "2b", 0.5, 0, 0.2801], ["Ag", "2b", 0.5, 0, 0.5732], ["Au", "2a", 0, 0, 0.72]], "relaxed_in": "r²SCAN", "before_relaxation": {"source": "a calculated one from the Alexandria database", "space_group": "Amm2", "cell": {"a": 4.818, "b": 4.121, "c": 11.548}, "sites": [["Sr", "2a", 0, 0, 0], ["Ca", "2b", 0.5, 0, 0.2793], ["Ag", "2b", 0.5, 0, 0.5709], ["Au", "2a", 0, 0, 0.7207]]}}, "notes_on_the_results": {"notes": ["No lower state came from starting with parallel spins."]}, "run_times": {"relaxation_and_ground_state": ["The learned potential PET-MAD, first guess at the structure, which DFT may not use (4 atoms): 13 s on 4 vCPUs (AMD EPYC).", "r²SCAN single point, 4 runs (4 atoms): from 9 s (270 k-points, light settings) to 15 s (270 k-points, spin-polarised, light settings) on 4 vCPUs (AMD EPYC), summing to 48 s.", "r²SCAN relaxation (4 atoms, 320 k-points, 5 steps): 23 s on 4 vCPUs (AMD EPYC).", "r²SCAN relaxation (4 atoms, 1,920 k-points, 6 steps): 26 s on 16 vCPUs (AMD EPYC).", "r²SCAN single point with band energies (4 atoms, 420 k-points, bands at 318 k-points): 29 s on 4 vCPUs (AMD EPYC).", "r²SCAN single point with density of states (4 atoms, 1,500 k-points): 40 s on 4 vCPUs (AMD EPYC).", "r²SCAN+SOC single point with density of states (4 atoms, 1,500 k-points): 32 s on 16 vCPUs (AMD EPYC).", "Together these used 26 vCPU-minutes."]}}